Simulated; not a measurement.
{"formula": "TaI2Cl3", "space_group": "P-1", "property": "point defect", "of": {"defect": "O on I's site", "site": ["I", "2i", 0.2911, 0.1741, 0.9622]}, "method": {"name": "r²SCAN+rVV10 supercell at one k-point, searched from several starting structures in PBEsol, corrected for its size, and set against HSE06's band edges", "program": "VASP 6.6.1, with our DFT code for the band edges and the permittivity, and pydefect 0.10.1 for the correction", "known_error": "Twenty-four acceptors' levels were 0.26 eV from measured ones on average, and mostly too deep; formation energies were 0.5 eV off for Schottky and Frenkel pairs, nearly all in halides, and a like calculation of neutral oxygen vacancies was 0.8 eV off."}, "notes": ["Only the nearest neighbours are listed, so longer bonds may be left out.", "The remaining notes are on the crystal's structure and ground state.", "With spin–orbit coupling a gap in r²SCAN+rVV10 is usually too narrow, so it needn't be nearer the real one than the gap without."], "caution": "Some of these results are doubtful; see the notes after them.", "structure": {"cell": {"a": 6.223, "b": 6.971, "c": 10.429, "alpha": 109.41, "beta": 91.84, "gamma": 112.48}, "sites": [["Ta", "2i", 0.1092, 0.2384, 0.2195], ["I", "2i", 0.2911, 0.1741, 0.9622], ["I", "2i", 0.4962, 0.6072, 0.3456], ["Cl", "2i", 0.0983, 0.783, 0.6057], ["Cl", "2i", 0.0779, 0.5803, 0.8567], ["Cl", "2i", 0.2706, 0.0045, 0.2522]], "relaxed_in": "r²SCAN+rVV10", "starting_structure": "a calculated one from the Open Quantum Materials Database"}, "values": {"stable_charges": null, "transition_levels": null, "formation_energy_with_fermi_level_at_valence_band_top_eV": null, "formation_energy_with_fermi_level_in_mid_gap_eV": null}, "ground_state": {"method": "r²SCAN+rVV10", "program": "our DFT code", "energy_above_hull_meV_per_atom": 15, "magnetic_order": "none"}, "notes_on_the_results": {"notes": ["Charges from +1 to −1 were calculated, in a supercell of 48 atoms whose images lie 12.0 Å apart. There, at one mean-value k-point, away from Γ, VASP relaxed nine defect structures with PBEsol, and then, with r²SCAN+rVV10, the best at each charge that the defect held. A relaxation stops, often at its first step in the second functional, once it is predicted to gain under 4 meV more in the first or 8 meV in the second, and that gain is counted. One that runs out of steps may have up to 50 meV left. The size correction (after Kumagai and Oba) uses a static permittivity of 4.9 to 8.1 by axis. Of two sites it is on the one that is lowest at a charge of −1, by 0.63 eV in PBEsol. Its other charges were started only there, and on another site its levels may differ.", "The band edges are HSE06's, by our DFT code, 2.4 eV apart. Aligned by the mean electrostatic potential, HSE06's valence-band top lies 0.35 eV below r²SCAN+rVV10's, and its conduction-band bottom 0.25 eV above r²SCAN+rVV10's, whose gap is 1.85 eV with the supercell's settings. These values leave out spin–orbit coupling, which narrows the ground state's gap by 0.23 eV. Unless it is said below, a deep level stays put while those edges move, so its depth changes by that edge's shift.", "The defect's levels aren't settled, since at a charge of +1 the whole cell rearranged. Started from the same rearrangement, the perfect supercell gains nothing that matters in PBEsol, so the rearrangement is the defect's own, and reaches too far for this cell.", "The study goes on without counting those runs of the defect, so none of the numbers below is settled. That leaves no calculated state at a charge of +1, though one there may be stable. It may lie far lower, so any formation energy below may be far too high, and any charge beyond those that were calculated is a guess. As the Fermi level rises through the gap, the defect's charge goes from 0 to −1. (0/−1) lies 1.24 eV above the valence-band top and 1.20 eV below the conduction-band bottom: its hole traps itself on a pair of I that were 3.80 Å apart. That comes from the closed shell's own orbital, counted from the band edge, which avoids the self-interaction that spreads such a carrier. This level moves with that edge, so HSE06's shift is no part of its depth. A missing state could only deepen the acceptor level.", "At a charge of −1, it has 2 Ta at 1.93 Å, where I had 2 Ta at 2.91 to 2.94 Å, and lies 1.1 Å off the site. At a charge of 0 the defect has the trapped hole. It is shared by two I, which close from 3.80 to 3.42 Å and hold 55% and 24% of its orbital.", "Formation energy, not settled: 1.29 eV with the Fermi level in mid-gap (1.29 eV at the valence-band top and 0.08 eV at the conduction-band bottom), with chemical potentials, counted from the elements at 0 K, of −3.82 eV for O and −0.31 eV for I, in equilibrium with solid TaCl₅ from the Materials Project, solid TaI₅ from the Materials Project, solid TaI₂Cl₂ from the Materials Project and solid TaOCl₃ from the Materials Project. By these energies the crystal can't form from Cl₂ and I₂ at 1000 K and 1 bar (−1.20 eV for Cl and −1.06 eV for I), so, of the growths that its competing phases allow, the one that needs the least of those gases is taken, whether or not it is the best. These energies put the crystal 15 meV per atom above its competing phases of other formulas, which is within the functional's error, so it is taken as level with them, which narrows the chemical potentials' range or fixes them.", "At a charge of 0 the defect can capture an electron from the conduction-band bottom, which frees 1.20 eV. Its luminescence isn't settled, since its levels aren't, so these numbers are only for information. The atoms then move, by 10.9 amu^½ Å in mass-weighted distance, and give 0.50 eV to phonons, so the emission peaks at 0.70 eV. Of that relaxation, 0.06 eV is the correction for the cell's size, mostly for the ions' polarisation beyond it. The motion and its forces are only those within the cell. By the forces that set off that motion, the phonons' mean energy is 18 meV, and so the Huang–Rhys factor is 28. That makes the band 0.22 eV wide at half its height in the cold, and 0.39 eV at 300 K. The two states' parabolas cross 0.25 eV up, which is the classical barrier to capture without light. Any error in HSE06's gap passes into these energies.", "At a charge of +1 at least one starting structure didn't settle, or rearranged the whole cell, and is left out.", "These further numbers aren't settled. A state at a charge of +1 isn't counted, since the whole cell rearranged. If it is counted, then by r²SCAN+rVV10's own states, at +1, 0 and −1, without the trapped one, (+1/0) lies 0.62 eV above the valence-band top.", "The remaining notes are on the crystal's structure and ground state.", "The crystal's relaxation moved far from the starting structure.", "In our tests on crystals of molecules, so narrow a gap in r²SCAN+rVV10 was typically 25 to 40% narrower than HSE06's."]}, "run_times": {"this_property": ["Our DFT code, r²SCAN single point (12 atoms, 24 k-points): 11 s on 4 vCPUs (Intel Xeon).", "Our DFT code, r²SCAN single point (12 atoms, 120 k-points): 15 s on 16 vCPUs (Intel Xeon).", "Our DFT code, r²SCAN single point with band energies, 2 runs (12 atoms, 24 k-points): 10 s (bands at 38 k-points) and 11 s (bands at 77 k-points) on 16 vCPUs (Intel Xeon).", "Our DFT code, r²SCAN single point with band energies, 2 runs (12 atoms): 17 s (24 k-points, bands at 15 k-points) and 36 s (60 k-points, bands at 4 k-points) on 4 vCPUs (Intel Xeon).", "Our DFT code, HSE06 single point with band energies (12 atoms, 24 k-points, bands at 3 k-points): 4.4 min on 16 vCPUs (Intel Xeon).", "Our DFT code, r²SCAN DFPT Γ-point phonons, permittivity and Born charges with their ground state (12 atoms, 48 k-points, further k-points of its own for the field's response): 78 s on 16 vCPUs (Intel Xeon).", "pydefect, finite-size charge corrections, 12 runs: 1 to 3 s each on 4 vCPUs (AMD EPYC), summing to 26 s.", "Its runs, timed or not, include those on the perfect crystal, and any on an element, but not those behind its hull of competing phases."]}}